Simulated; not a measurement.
{"formula": "Li2MgRhO4", "space_group": "P2/m", "property": "Bader charges", "method": {"name": "r²SCAN, with Bader's analysis of the density", "program": "our DFT code", "known_error": "In our tests on over 100 crystals, our DFT code's and VASP's mean charges of an element differed by 0.01 e in the median, and by about 0.3 e at most, in perchlorates, where our DFT code's match a calculation with all the electrons."}, "notes": ["Sites are numbered by element in the order of the structure's list, and are given only where an element's atoms differ by 0.05 e or more.", "A Bader charge is not an oxidation state: in a salt it's usually smaller, and in an alloy it also counts how the atoms share the space.", "Our own script averages the atoms' charges, and gives any maximum of the density on a bond between two like atoms of a non-metal or metalloid to those atoms.", "Electrons between the atoms, as in an electride, count as an atom's unless the density has a maximum there.", "The remaining notes are on the crystal's structure and ground state.", "Without a U, r²SCAN can turn an insulating oxide or halide with moments into a metal.", "r²SCAN can give a metal moments that are too large, or that the real one lacks, and can choose the wrong order."], "caution": "The crystal's structure or ground state is in some doubt; see the notes after the results.", "structure": {"cell": {"a": 5.074, "b": 2.99, "c": 5.068, "beta": 108.9}, "sites": [["Li", "1a", 0, 0, 0], ["Li", "1e", 0.5, 0.5, 0], ["Mg", "1f", 0, 0.5, 0.5], ["Rh", "1g", 0.5, 0, 0.5], ["O", "2m", 0.2494, 0, 0.7317], ["O", "2n", 0.2674, 0.5, 0.2687]], "relaxed_in": "r²SCAN", "starting_structure": "a calculated one from the Alexandria database"}, "values": {"mean_charges_e": {"Li": 0.91, "Mg": 1.74, "Rh": 1.52, "O": -1.27}, "charges_of_unlike_sites_e": {"O1": -1.35, "O2": -1.19}, "mean_basin_volumes_Å3": {"Li": 3.0, "Mg": 4.3, "Rh": 10.8, "O": 12.9}}, "ground_state": {"method": "r²SCAN", "program": "our DFT code", "energy_above_hull_meV_per_atom": 20, "magnetic_order": "ferromagnetic", "kind_of_order_is_decided_in_this_method": false}, "notes_on_the_results": {"notes": ["The remaining notes are on the crystal's structure and ground state.", "The magnetic order is undecided, since the lowest states are too close to rank with confidence.", "The ground state leaves out spin–orbit coupling, which is strong on Rh, and can change or remove the moments, and with them the order and any gap."]}, "run_times": {"this_property": ["Our DFT code, r²SCAN single point with Bader charges (8 atoms, 1,440 k-points, spin-polarised): 32 s on 16 vCPUs (Intel Xeon)."]}}